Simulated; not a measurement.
{"formula": "Li2CaPuS4", "space_group": "I-4m2", "property": "Bader charges", "method": {"name": "r²SCAN, with Bader's analysis of the density", "program": "our DFT code", "known_error": "In our tests on over 100 crystals, our DFT code's and VASP's mean charges of an element differed by 0.01 e in the median, and by about 0.3 e at most, in perchlorates, where our DFT code's match a calculation with all the electrons."}, "notes": ["A Bader charge is not an oxidation state: in a salt it's usually smaller, and in an alloy it also counts how the atoms share the space.", "Our own script averages the atoms' charges, and gives any maximum of the density on a bond between two like atoms of a non-metal or metalloid to those atoms.", "The values leave out spin–orbit coupling.", "The remaining notes are on the crystal's structure and ground state.", "A partly filled 5f shell has several states in r²SCAN, and a calculation can end in one that is up to 0.1 eV per atom above the lowest, with another gap and another ranking of the magnetic orders.", "r²SCAN puts the filled 5f levels of plutonium too high and the empty ones too low, so the real gap may be much wider than r²SCAN's.", "With spin–orbit coupling a gap in r²SCAN is usually too narrow, so it needn't be nearer the real one than the gap without.", "r²SCAN can choose the wrong magnetic order, or give one to a crystal that really has none."], "caution": "The crystal's structure or ground state is in some doubt; see the notes after the results.", "values": {"mean_charges_e": {"Li": 0.91, "Ca": 1.5, "Pu": 1.97, "S": -1.32}, "mean_basin_volumes_Å3": {"Li": 4.1, "Ca": 12.6, "Pu": 18.7, "S": 32.0}}, "structure": {"cell": {"a": 5.475, "c": 11.168}, "sites": [["Li", "2a", 0, 0, 0], ["Li", "2c", 0, 0.5, 0.25], ["Ca", "2b", 0, 0, 0.5], ["Pu", "2d", 0, 0.5, 0.75], ["S", "4e", 0, 0, 0.2478], ["S", "4f", 0, 0.5, 0.5148]], "relaxed_in": "r²SCAN", "starting_structure": "a calculated one from the Alexandria database"}, "ground_state": {"method": "r²SCAN", "program": "our DFT code", "energy_above_hull_meV_per_atom": 30, "magnetic_order": "antiferromagnetic", "kind_of_order_is_decided_in_this_method": false}, "notes_on_the_results": {"notes": ["The remaining notes are on the crystal's structure and ground state.", "The ground state's moments on plutonium are the spins alone, without the orbital moments that spin–orbit coupling brings. The real moments on plutonium, and their order, may be quite different, or they may vanish.", "In its magnetic order, a distortion strains the crystal by up to 0.4%, which is averaged out in the structure that is given.", "Its orders lie further apart than couplings of spins could put them, mostly by their fillings of the 5f orbitals, so the order is in doubt."]}, "run_times": {"this_property": ["Our DFT code, r²SCAN single point with Bader charges (16 atoms, 128 k-points, spin-polarised): 54 s on 16 vCPUs (Intel Xeon)."]}}